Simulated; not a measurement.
{"formula": "LaScHfIr2", "space_group": "I-4m2", "property": "orbital make-up of the electronic states", "method": {"name": "r²SCAN, with Löwdin's projections of the states", "program": "our DFT code", "known_error": "In our tests on 61 crystals, our DFT code and VASP agreed within 0.05 eV on a centre and 1 point on a share nine times in ten, but another choice of orbitals often changes a share by 10 to 60% of itself, and typically moves a centre by 0.1 eV, or by 0.3 for an early metal's d and 0.7 for a metal's p."}, "notes": ["Our DFT code projects the states on free atoms' orbitals, made orthogonal by Löwdin's method, and our own script averages over energy, so counts and shares are approximate.", "A shell's centre is the mean energy of the middle 80% of its filled states, over all its element's atoms, and its marks are the means around their 10% and 90% points. Its count includes its share of the bonds, so a formally empty shell has one too.", "Energies are from the Fermi level, and states are counted down to −12 eV, or −17 for La 5d, Sc 3d and Hf 5d. A shell may have gaps between its marks, so its centre is a mean and needn't be a level. Weight in a distant band can pull a mark far out, and the centre too.", "Densities of states are of both spins, and are converged to about 5%, except beside narrow peaks and in dips. Those at the Fermi level are averaged over about 0.1 eV, so beside a steep edge they take in its tail.", "The rest of the states lies in shells that aren't named, such as most elements' outer s, or in no orbital, as between the atoms. Most metals' empty p shells aren't projected on, so their neighbours' counts and shares take in part of that weight.", "The d shells of La and Sc are wide enough to take in part of the neighbours' states, so their weight in the filled states and at the Fermi level can be too high.", "The f shell of La is empty in the free atom, so its count is mixed in from other states, and its weight in the filled states and at the Fermi level depends much on the projection.", "These states are calculated without spin–orbit coupling, which would split Hf 5d and Ir 5d."], "structure": {"cell": {"a": 4.393, "c": 11.513}, "sites": [["La", "2a", 0, 0, 0], ["Sc", "2c", 0, 0.5, 0.25], ["Hf", "2d", 0, 0.5, 0.75], ["Ir", "4e", 0, 0, 0.3847]], "relaxed_in": "r²SCAN", "starting_structure": "a calculated one from the Alexandria database"}, "values": {"filled_shells": {"La 5d": {"electrons_per_atom": 2.1, "centre_eV": -2.55, "lower_mark_eV": -4.7, "upper_mark_eV": -0.2}, "La 4f": {"electrons_per_atom": 0.2, "centre_eV": -2.18, "lower_mark_eV": -3.8, "upper_mark_eV": -0.3}, "Sc 3d": {"electrons_per_atom": 1.8, "centre_eV": -2.35, "lower_mark_eV": -4.0, "upper_mark_eV": -0.4}, "Hf 5d": {"electrons_per_atom": 2.9, "centre_eV": -2.55, "lower_mark_eV": -4.1, "upper_mark_eV": -0.5}, "Ir 5d": {"electrons_per_atom": 8.0, "centre_eV": -3.03, "lower_mark_eV": -4.0, "upper_mark_eV": -1.9}}, "states_at_the_fermi_level_per_eV_per_atom": 0.72, "mean_states_per_eV_per_atom_in_ranges_from_the_fermi_level": {"−1.5 to 0 eV": 0.5, "−0.3 to 0 eV": 0.55, "0 to 0.3 eV": 1.19, "0 to 1.5 eV": 0.94}, "shares_at_the_fermi_level_percent": {"La 5d": 35, "Hf 5d": 23, "Sc 3d": 17, "Ir 5d": 10, "La 4f": 2, "the rest": 12}, "states_at_the_fermi_level_per_eV_per_atom_of_its_element": {"La 5d": 1.27, "La 4f": 0.086, "Sc 3d": 0.6, "Hf 5d": 0.85, "Ir 5d": 0.19}}, "ground_state": {"method": "r²SCAN", "program": "our DFT code", "energy_above_hull_meV_per_atom": 46, "magnetic_order": "none"}, "notes_on_the_results": {"notes": ["Within 1.5 eV of the Fermi level the density of states, per eV and atom and averaged over about 0.1 eV, is highest (1.34) at +0.15 eV. It stays above half of that from −0.03 to +0.62 eV. Within 1.5 eV of the Fermi level it is lowest (0.40) at −1.05 eV."]}, "run_times": {"this_property": ["Our DFT code, r²SCAN single point with density of states (5 atoms, 9×9×9 k-mesh, 16×16×16 k-mesh for the density of states): 83 s on 4 vCPUs (AMD EPYC)."]}}